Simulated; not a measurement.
{"formula": "CrCoB", "space_group": "Pnma", "property": "magnetocrystalline anisotropy and orbital moments", "method": {"name": "r²SCAN with spin–orbit coupling, in the projected form, by second variation, summed by tetrahedra, without the spins' canting", "program": "dft", "known_error": "On 20 ferromagnetic metals in our tests, given their measured structures and orders, it had the measured easy direction for 16 and the anisotropy constant within a factor of two for 10, but another order can reverse its sign. r²SCAN has no unique form for spins that can tilt. On 60 random magnets with small cells, in the DFT code but with smearing, older PAW data and coarser k-meshes, the spin–orbit part in its multicollinear form, which we trust less, differed from the projected form's by a median of 21%, and had the other sign for 6."}, "notes": ["In the calculated order, spins are opposed in half of the Cr–Cr pairs at 2.73 Å and in all at 2.89 Å. The real crystal's pattern can be another.", "The anisotropy is for 0 K, and includes the dipolar energy. We haven't tested the orbital moments against measurements.", "The remaining notes are on the crystal's structure and ground state.", "r²SCAN puts the magnetic metals Cr, Fe and Co too low in energy beside many of their compounds, so one that has been made can seem unstable, most of all where that element is among its competing phases.", "r²SCAN can give a metal moments that are too large, or that the real one lacks, and can choose the wrong order."], "caution": "The crystal's structure or ground state is in some doubt; see the notes after the results.", "values": {"anisotropy_constant_MJ_per_m3": 0.23, "anisotropy_energy_meV_per_magnetic_atom": 0.039, "easy_axis": "[1 −0.35 0]", "hard_axis": "[0.12 1 0]", "direction_is_clear_of_the_k_point_error": true, "orbital_moments_μB": {"spins along [1 −0.35 0]": {"Cr": -0.002, "Co": 0.011}, "spins along c": {"Cr": -0.004, "Co": 0.017}}}, "structure": {"cell": {"a": 5.461, "b": 3.202, "c": 6.321}, "sites": [["Cr", "4c", 0.024, 0.25, 0.174], ["Co", "4c", 0.1522, 0.25, 0.5558], ["B", "4c", 0.2761, 0.25, 0.8729]], "relaxed_in": "r²SCAN", "starting_structure": "a calculated one from the Open Quantum Materials Database"}, "ground_state": {"method": "r²SCAN", "program": "dft", "energy_above_hull_meV_per_atom": 60, "magnetic_order": "antiferromagnetic"}, "notes_on_the_results": {"notes": ["Spin–orbit coupling is added to the collinear state by second variation. In r²SCAN the spin moments within atomic spheres are Cr ±1.95, Co ±0.35 μB. The magnetic atoms are taken to be those of Cr.", "The easiest direction is [1 −0.35 0]. Spins along c cost 0.0391 meV per magnetic atom more, and along [0.12 1 0], the hardest, 0.0738. The barrier between the first two is K = 0.227 MJ/m³, to within about 0.036 from the k-points and how they are summed. The order has less symmetry than the crystal, and these directions are for one of its domains.", "In meV per magnetic atom, the energy along c less that along [1 −0.35 0] is made of +0.0368 from spin–orbit coupling in second variation with smearing, +0.0123 from removing the smearing and −0.0099 from the dipolar fields between the atoms (without a sample's shape). Half the change in each element's spin–orbit energy is Cr −0.0332, Co +0.0683, B −0.0001. That splits what two elements cause together equally between them, and would add up to the first part if second order were exact.", "Orbital moments are means over a site's atoms, projected on orthogonalised (Löwdin) atomic orbitals, in second variation, and positive where parallel to the atom's spin.", "The dipolar part is summed over the spin density of the run without spin–orbit coupling. It leaves out each atom's field on itself, taking an atom to be all the points that lie nearest to it.", "In its projected form, r²SCAN sees the spin density only along the direction that is being tested, so a tilt of the spins away from that direction has no exchange field. Symmetry lets the spins cant when they lie along some of these directions. The projected form leaves out the energy of that canting, which can exceed the whole anisotropy, and reverse its sign.", "The finest k-mesh has 1,440 points. The directions' energies are summed on it by tetrahedra, which have no smearing but converge more slowly with the k-mesh. The density, the spin and orbital moments and the elements' shares have a Gaussian smearing of 0.1 eV. The PAW data and the cutoff, of 561 eV, are the defaults of the DFT code.", "The remaining notes are on the crystal's structure and ground state.", "Learned potentials relaxed some other structures of this formula and put them higher, and DFT didn't calculate them, so one may still be lower.", "In its magnetic order, a distortion strains the crystal by up to 0.5%, which is averaged out in the structure that is given."]}, "run_times": {"this_property": ["r²SCAN single point (24 atoms, 180 k-points, spin-polarised): 60 s on 8 vCPUs (Intel Xeon).", "NumPy and SciPy, dipolar sum over the spin density: 10 s on 8 vCPUs (Intel Xeon).", "r²SCAN single point with force-theorem magnetic anisotropy, continued from the converged state (24 atoms, 180 k-points, 1,440-point k-mesh for the non-self-consistent bands, spin-polarised): 14 min on 8 vCPUs (Intel Xeon).", "Together these used 2.0 vCPU-hours."]}}